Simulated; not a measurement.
{"material": "amorphous SiO₂/largely crystalline HfO₂ with an oxide layer of 75% Nd and 25% Sr", "family": "dipole layers between amorphous silica and largely crystalline hafnia", "design": {"dopant": "Nd", "codopant": "Sr", "share": 25}, "added_cations_1e14_per_cm2": {"Nd": 5.44, "Sr": 1.81}, "method": "Learned potentials made this structure. NEP89 quenched the two films, and PET-MAD relaxed them, and then, with every mass set to 25 u, melted the middle of the stack at 5000 K, held it at 3200 K for 4.5 ps, cooled it to 1400 K in 9 ps and then to 100 K, and relaxed it. r²SCAN in our DFT code at 500 eV (PAW, Γ point, dipole correction) then relaxed it for up to 12 steps, towards 0.12 eV/Å. Atoms tagged 0 stayed where the potentials put them, and those tagged 2 moved as one body. The undoped stacks' and crystalline oxides' values were calculated beforehand in our DFT code, with the same PAW files. A threshold shift is the vacuum step of a blank, which is the same stack with a layer of HfO₂, less this stack's. The learned potential is poor for open 4f shells, so it melted La in place of Nd, and only the DFT relaxation tells the two apart. There Nd is trivalent, with its 4f electrons held in the core, so their levels are left out of the gap.", "check_against_measurements": "This method missed its check: for six elements, differences between mean shifts were 0.32 V off, where 0.25 was allowed and predicting no change gives 0.44. That supports a large change's direction, and not its size. The other quantities are unchecked. No measured shift was compared for Nd. Measured with Sr alone, in other stacks: the most negative of five caps of unknown dose (Kirsch et al., Applied Physics Letters, 2008), whose shifts were 0.25 to 0.6 V in size (Sivasubramani et al., VLSI Symposium 2007).", "limits": "There is no silicon channel, gate metal or fixed charge, and the layer was put at the interface by hand. The potentials have no explicit long-range electrostatics. PET-MAD's energies favour large dipoles more than r²SCAN's do, so it probably exaggerates differences between layers. The slab's free faces can set its gap. The melt's height is fixed by an assumed volume for each oxide, which the added thickness mostly repeats.", "note": "This is one small glass. Its step scatters from glass to glass by 0.6 to 1.2 V, depending on the layer, so only the mean of many is a prediction. A state's shares are as our DFT code divides it among the atoms, and another division would give other shares.", "caution": "Some of these results are doubtful; see the notes after them.", "zero_of_the_shifts": "The blank only adds HfO₂ to HfO₂, which should shift nothing, yet its vacuum step lies 0.26 ± 0.05 V from that of the stack with no layer, for an unknown cause. So the zero of these shifts is unsure by about that much, and those from the blank were mostly more negative than the measured ones.", "threshold_shift_of_all_cells_V": {"mean": -0.916, "standard_error": 0.079, "cells": 127, "mean_from_the_stack_with_no_layer": -0.652}, "r2SCAN": {"vacuum_step_hafnia_less_silica_eV": -2.099, "slab_gap_eV": 3.514, "highest_filled_state_shares": {"Si": 0.04, "O": 0.94, "Hf": 0.0, "Nd": 0.0, "Sr": 0.02}, "lowest_empty_state_shares": {"Si": 0.0, "O": 0.39, "Hf": 0.6, "Nd": 0.0, "Sr": 0.0}, "threshold_shift_V": 0.573, "largest_force_left_eV_per_angstrom": 0.308, "dopants": {"Nd": {"effective_coordination_number": 4.62, "oxygen_bond_angstrom": 2.339, "share_of_its_oxygens_on_Si": 0.48, "share_of_its_oxygens_on_Hf": 0.52}, "Sr": {"effective_coordination_number": 5.6, "oxygen_bond_angstrom": 2.504, "share_of_its_oxygens_on_Si": 0.5, "share_of_its_oxygens_on_Hf": 0.5}}, "Si_O_Si_bridges": 42, "oxygens_on_one_Si": 12, "O_O_bonds": 0}, "structure_from_the_learned_potentials": {"cell_angstrom": [10.5, 10.5, 30.0], "elements": "Si Si O O Si O Si O Si Si O O O O O O Si O O Si O O Si O O O O O Si O O O O Si O O Si Si O O Si O Si Si O O Si Si O O O O O O Si O O O O O O O Si O O Si O Si Si O O Si O O O Hf Hf O Hf Hf O Hf Hf O O O O O O Hf O O O O O O O O O Hf Hf O O O Hf Hf O O O Hf O O O O Hf O Hf O O Hf Hf O Hf Hf Hf Hf O O O O O Hf O Hf O O O O O Hf O O O Hf Nd Nd O O O O O O O O Nd O Sr Nd O O Nd Nd Sr", "tags": "1010111100011110001000011011000000011001111000111010100111000110000100011122122211121221221112212221211211121222212111221211212111222211212111221111111111111111111", "positions_angstrom": [[1.972, 3.225, 14.055], [3.743, 7.962, 6.5], [0.312, 10.345, 13.226], [6.683, 7.696, 8.395], [10.103, 4.33, 12.306], [1.213, 7.655, 9.907], [5.803, 6.94, 12.406], [2.725, 5.618, 9.55], [7.82, 4.75, 7.553], [2.595, 2.684, 7.83], [5.491, 1.182, 6.667], [0.959, 1.304, 11.132], [4.866, 5.624, 12.82], [4.892, 8.235, 12.789], [6.059, 10.06, 10.775], [7.615, 5.301, 9.072], [2.109, 6.927, 8.81], [10.08, 1.79, 8.666], [6.168, 6.741, 10.823], [6.416, 6.373, 9.28], [4.412, 10.348, 8.629], [3.906, 3.559, 8.149], [4.159, 0.345, 7.092], [4.801, 2.365, 15.529], [7.131, 7.018, 13.285], [9.396, 4.462, 7.39], [5.389, 2.994, 12.976], [1.29, 10.078, 9.359], [6.806, 7.455, 6.784], [1.114, 6.364, 7.678], [6.284, 1.548, 9.163], [2.072, 2.208, 9.266], [2.573, 7.153, 5.648], [4.028, 4.717, 9.27], [5.128, 5.672, 8.617], [10.019, 3.48, 10.89], [0.169, 8.845, 9.618], [6.64, 1.864, 7.598], [7.368, 5.939, 6.528], [2.956, 3.846, 12.926], [1.0, 0.488, 14.586], [0.447, 3.498, 13.512], [9.55, 10.291, 12.147], [9.496, 8.738, 6.856], [3.752, 9.564, 6.2], [1.523, 3.654, 7.156], [2.137, 0.831, 10.118], [10.136, 1.96, 10.358], [4.467, 4.062, 10.701], [0.493, 5.216, 5.46], [2.121, 1.593, 14.13], [6.892, 3.44, 7.321], [10.361, 1.217, 15.511], [9.544, 8.254, 8.417], [1.056, 6.641, 6.086], [0.167, 5.804, 12.126], [9.894, 9.098, 11.039], [3.674, 0.78, 10.714], [3.296, 7.754, 8.065], [2.926, 1.389, 6.939], [8.011, 1.134, 7.2], [9.046, 1.055, 11.219], [4.418, 4.152, 12.315], [10.473, 7.84, 5.903], [5.292, 7.533, 6.168], [9.605, 1.288, 7.172], [10.063, 10.273, 6.79], [5.194, 0.469, 9.872], [0.107, 3.94, 6.452], [7.954, 8.522, 6.313], [10.096, 2.412, 6.064], [6.002, 2.899, 14.502], [0.644, 9.164, 20.876], [7.909, 8.895, 17.503], [1.866, 3.984, 22.722], [8.585, 0.483, 24.104], [4.226, 3.986, 20.317], [4.584, 7.489, 22.529], [3.338, 0.485, 24.114], [5.999, 2.235, 23.004], [5.985, 0.398, 18.951], [9.829, 7.69, 20.426], [4.435, 0.527, 20.386], [9.836, 3.987, 22.518], [5.832, 2.297, 20.841], [9.835, 0.486, 22.522], [4.634, 2.238, 24.48], [5.735, 9.175, 20.926], [4.584, 0.489, 22.526], [0.752, 5.735, 23.004], [3.074, 4.417, 18.472], [3.574, 0.566, 17.655], [5.618, 3.998, 18.714], [9.833, 7.486, 22.519], [1.865, 7.487, 22.724], [3.355, 2.177, 20.118], [9.883, 2.238, 24.478], [7.443, 9.236, 24.528], [7.442, 5.731, 24.533], [9.124, 7.197, 16.95], [5.999, 9.235, 23.006], [7.117, 1.897, 17.262], [0.076, 7.26, 18.498], [2.192, 2.235, 24.54], [7.006, 9.009, 19.276], [10.21, 0.466, 20.324], [3.022, 5.651, 20.732], [2.193, 9.236, 24.539], [2.821, 7.29, 18.813], [3.337, 7.485, 24.116], [7.114, 0.485, 22.713], [4.584, 3.993, 22.529], [1.864, 0.485, 22.726], [9.522, 8.465, 15.481], [0.752, 2.235, 23.008], [0.357, 4.152, 18.719], [6.77, 5.753, 19.084], [5.594, 5.715, 20.831], [9.884, 9.231, 24.478], [8.588, 7.482, 24.105], [9.857, 3.762, 20.361], [7.441, 2.233, 24.527], [7.028, 2.447, 19.181], [5.319, 0.916, 16.817], [0.751, 9.234, 23.007], [1.694, 5.7, 19.184], [7.115, 3.985, 22.714], [5.575, 7.507, 18.883], [8.816, 1.907, 19.854], [0.595, 2.243, 20.918], [7.111, 7.483, 22.72], [3.337, 3.985, 24.115], [9.883, 5.732, 24.476], [8.587, 3.982, 24.103], [3.327, 9.424, 20.092], [8.716, 9.536, 20.201], [4.634, 5.736, 24.49], [6.413, 4.305, 15.158], [2.191, 5.736, 24.535], [4.185, 7.529, 20.381], [8.001, 7.159, 19.866], [5.661, 10.003, 15.542], [4.636, 9.238, 24.485], [5.997, 5.733, 23.012], [9.323, 7.15, 13.381], [8.386, 10.395, 15.614], [7.229, 1.852, 14.453], [8.016, 4.262, 19.713], [9.675, 5.883, 15.558], [1.819, 9.829, 15.396], [0.258, 5.773, 20.795], [2.261, 3.828, 15.532], [8.372, 9.786, 13.13], [8.693, 4.468, 13.113], [3.798, 8.615, 14.715], [3.653, 6.952, 15.992], [1.795, 2.391, 17.704], [8.826, 3.841, 15.252], [0.6, 0.389, 18.592], [7.559, 5.981, 17.291], [4.276, 4.897, 16.34], [2.035, 9.275, 17.93], [6.119, 0.102, 12.901]]}, "structure_after_r2SCAN": {"cell_angstrom": [10.5, 10.5, 30.0], "elements": "Si Si O O Si O Si O Si Si O O O O O O Si O O Si O O Si O O O O O Si O O O O Si O O Si Si O O Si O Si Si O O Si Si O O O O O O Si O O O O O O O Si O O Si O Si Si O O Si O O O Hf Hf O Hf Hf O Hf Hf O O O O O O Hf O O O O O O O O O Hf Hf O O O Hf Hf O O O Hf O O O O Hf O Hf O O Hf Hf O Hf Hf Hf Hf O O O O O Hf O Hf O O O O O Hf O O O Hf Nd Nd O O O O O O O O Nd O Sr Nd O O Nd Nd Sr", "tags": "1010111100011110001000011011000000011001111000111010100111000110000100011122122211121221221112212221211211121222212111221211212111222211212111221111111111111111111", "positions_angstrom": [[1.649, 3.16, 13.799], [3.743, 7.962, 6.5], [0.218, 10.174, 13.028], [6.683, 7.696, 8.395], [9.89, 4.415, 12.079], [1.217, 7.663, 9.91], [5.554, 6.748, 12.354], [2.734, 5.629, 9.564], [7.82, 4.75, 7.553], [2.595, 2.684, 7.83], [5.491, 1.182, 6.667], [0.948, 1.416, 11.15], [4.84, 5.337, 12.808], [4.409, 7.883, 12.465], [6.062, 10.054, 10.759], [7.615, 5.301, 9.072], [2.109, 6.927, 8.81], [10.08, 1.79, 8.666], [6.184, 6.627, 10.85], [6.416, 6.373, 9.28], [4.412, 10.348, 8.629], [3.906, 3.559, 8.149], [4.159, 0.345, 7.092], [4.38, 2.005, 15.368], [6.732, 7.166, 13.353], [9.396, 4.462, 7.39], [5.007, 2.658, 12.85], [1.215, 10.096, 9.438], [6.806, 7.455, 6.784], [1.114, 6.364, 7.678], [6.284, 1.548, 9.163], [2.072, 2.208, 9.266], [2.573, 7.153, 5.648], [4.028, 4.717, 9.27], [5.128, 5.672, 8.617], [9.907, 3.524, 10.71], [0.137, 8.819, 9.609], [6.64, 1.864, 7.598], [7.368, 5.939, 6.528], [2.699, 3.842, 12.764], [0.779, 0.424, 14.361], [0.124, 3.493, 13.297], [9.394, 10.201, 12.032], [9.496, 8.738, 6.856], [3.752, 9.564, 6.2], [1.523, 3.654, 7.156], [2.104, 0.853, 10.148], [10.111, 1.968, 10.328], [4.408, 3.955, 10.645], [0.493, 5.216, 5.46], [1.844, 1.542, 13.86], [6.892, 3.44, 7.321], [10.1, 1.172, 15.226], [9.544, 8.254, 8.417], [1.056, 6.641, 6.086], [-0.003, 5.885, 12.04], [9.73, 8.994, 10.962], [3.643, 0.748, 10.72], [3.296, 7.754, 8.065], [2.926, 1.389, 6.939], [8.011, 1.134, 7.2], [9.03, 1.033, 11.162], [4.232, 3.949, 12.234], [10.473, 7.84, 5.903], [5.292, 7.533, 6.168], [9.605, 1.288, 7.172], [10.063, 10.273, 6.79], [5.188, 0.478, 9.881], [0.107, 3.94, 6.452], [7.954, 8.522, 6.313], [10.096, 2.412, 6.064], [5.611, 2.452, 14.353], [0.112, 8.809, 20.374], [7.364, 8.651, 17.003], [1.306, 3.605, 22.211], [8.025, 0.104, 23.593], [3.729, 3.636, 19.824], [4.024, 7.109, 22.017], [2.779, 0.106, 23.602], [5.44, 1.855, 22.492], [5.514, -0.0, 18.543], [9.314, 7.327, 19.947], [3.839, 0.176, 19.809], [9.276, 3.608, 22.006], [5.288, 1.925, 20.322], [9.275, 0.106, 22.01], [4.075, 1.859, 23.969], [5.185, 8.759, 20.418], [4.024, 0.109, 22.014], [0.192, 5.356, 22.492], [2.626, 4.077, 18.021], [3.142, 0.234, 17.61], [5.142, 3.63, 18.171], [9.274, 7.107, 22.007], [1.305, 7.108, 22.212], [2.783, 1.874, 19.758], [9.323, 1.858, 23.966], [6.883, 8.857, 24.016], [6.882, 5.352, 24.021], [8.663, 7.014, 16.562], [5.44, 8.856, 22.494], [6.717, 1.301, 16.867], [-0.386, 6.97, 18.052], [1.632, 1.856, 24.028], [6.478, 8.622, 18.803], [9.656, 0.094, 19.815], [2.498, 5.289, 20.271], [1.633, 8.856, 24.027], [2.33, 6.921, 18.324], [2.777, 7.106, 23.604], [6.554, 0.106, 22.201], [4.025, 3.613, 22.017], [1.304, 0.106, 22.214], [9.354, 8.361, 15.28], [0.192, 1.855, 22.496], [-0.134, 3.795, 18.213], [6.301, 5.371, 18.551], [5.102, 5.338, 20.321], [9.324, 8.852, 23.967], [8.028, 7.102, 23.593], [9.355, 3.394, 19.85], [6.881, 1.853, 24.015], [6.518, 2.067, 18.698], [4.789, 0.402, 16.493], [0.191, 8.855, 22.495], [1.211, 5.347, 18.705], [6.555, 3.606, 22.202], [5.074, 7.104, 18.357], [8.294, 1.549, 19.382], [0.062, 1.857, 20.406], [6.551, 7.104, 22.209], [2.777, 3.606, 23.603], [9.323, 5.353, 23.964], [8.028, 3.603, 23.591], [2.765, 9.018, 19.676], [8.182, 9.152, 19.728], [4.074, 5.356, 23.978], [6.067, 3.871, 14.964], [1.631, 5.356, 24.023], [3.682, 7.152, 19.878], [7.512, 6.793, 19.336], [4.739, 9.519, 15.188], [4.076, 8.858, 23.973], [5.437, 5.353, 22.5], [8.98, 7.165, 13.175], [8.23, 10.354, 15.49], [6.819, 1.391, 14.237], [7.52, 3.885, 19.203], [9.274, 5.792, 15.133], [1.574, 9.816, 15.253], [-0.258, 5.398, 20.299], [1.89, 3.679, 15.305], [8.261, 9.696, 13.05], [8.39, 4.552, 12.725], [3.037, 8.219, 14.193], [3.05, 6.62, 15.547], [1.339, 2.048, 17.272], [8.38, 3.8, 14.798], [-0.027, -0.02, 18.04], [7.163, 5.658, 16.815], [3.857, 4.633, 16.004], [1.551, 8.927, 17.537], [5.854, -0.613, 12.924]]}, "notes_on_the_results": {"known_limit": "Where our DFT code holds a lanthanide's 4f shell in the core, it uses pslibrary's PAW files with an added f projector. That projector was set by agreement with VASP, so a repeat in VASP isn't wholly independent. "}, "run_times": ["melt and quench of 2 cells with the learned potential PET-MAD, 64 runs (163 atoms): 2,033 to 6,012 s each on 4 vCPUs (AMD EPYC, Intel Xeon).", "r²SCAN relaxation in our DFT code, 127 runs (163 atoms): 137 to 803 s each on 16 vCPUs (AMD EPYC, Intel Xeon).", "HSE06 single point in our DFT code, 4 runs (163 atoms): 498 to 912 s each on 16 vCPUs (AMD EPYC, Intel Xeon)."]}